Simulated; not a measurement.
{"formula": "La2Cu2Zn3", "space_group": "C2/m", "property": "relaxed structure and formation energy", "method": {"name": "r²SCAN", "program": "dft", "known_error": "On alloys and other crystals with few anions or none in our tests, it missed measured formation enthalpies by 0.05 eV per atom and volumes by 1.5% on average. Its competing phases and elements may have used any of our builds. Put on one zero, their energies agreed within 0.13 meV per atom in nine of ten, but about one magnetic run in fifty ended in another state."}, "notes": ["A learned potential took the relaxation's first steps, and DFT finished it. No distortion of lower symmetry was looked for, except any that an order of spins or orbitals brings, so the crystal may be unstable against one.", "The hull is built from a list of measured and predicted phases of these elements, in the same method. Most of those were relaxed by a learned potential and then loosely by DFT, which in a few left the potential's cell as it was.", "In our tests the cohesive energies of 22 transition metals missed by 0.4 eV per atom on average, and a compound carries its elements' errors in proportion.", "The states at the Fermi level are averaged over about 0.1 eV.", "A label such as Zn1 counts that element's sites, in the structure's order.", "The formation energy is relative to double hcp La, fcc Cu and hcp Zn.", "Our list of phases has no other structure of this formula, so none was compared."], "structure": {"cell": {"a": 10.591, "b": 4.213, "c": 7.086, "beta": 118.95}, "sites": [["La", "4i", 0.3598, 0, 0.2313], ["Cu", "4i", 0.368, 0, 0.7962], ["Zn", "2a", 0, 0, 0], ["Zn", "4i", 0.1421, 0, 0.4274]], "relaxed_in": "r²SCAN", "before_relaxation": {"source": "a calculated one from the Alexandria database", "space_group": "C2/m", "cell": {"a": 10.343, "b": 4.317, "c": 7.048, "beta": 115.98}, "sites": [["La", "4i", 0.3558, 0, 0.2302], ["Cu", "4i", 0.3642, 0, 0.7884], ["Zn", "2a", 0, 0, 0], ["Zn", "4i", 0.128, 0, 0.4273]]}}, "values": {"formation_energy_eV_per_atom": -0.28, "energy_above_hull_meV_per_atom": 36, "cohesive_energy_eV_per_atom": 3.15, "band_gap_eV": 0.0, "states_at_fermi_level_per_eV_per_atom": 0.63, "unenhanced_sommerfeld_coefficient_mJ_per_K2_per_mol_of_atoms": 1.48, "density_g_per_cm3": 7.21, "volume_Å3_per_atom": 19.76, "magnetic_order": "none", "dimensions_of_bonding": 3, "is_polar": false, "nearest_neighbours_Å": {"Cu–Zn": 2.55, "La–Cu": 2.98}, "neighbours": {"La": "4 Cu (1 at 2.98, 1 at 3.13 and 2 at 3.14 Å), 8 Zn at 3.21 to 3.42 Å and 3 La (1 at 3.52 and 2 at 3.63 Å)", "Cu": "5 Zn (3 at 2.55 and 2 at 2.61 Å), 1 Cu at 2.89 Å and 4 La (1 at 2.98, 1 at 3.13 and 2 at 3.14 Å)", "Zn1": "4 Cu at 2.55 Å, 2 Zn at 2.65 Å and 6 La (2 at 3.34 and 4 at 3.42 Å) [icosahedron]", "Zn2": "3 Cu (1 at 2.55 and 2 at 2.61 Å), 3 Zn (1 at 2.65 and 2 at 2.91 Å) and 5 La (2 at 3.21, 1 at 3.22 and 2 at 3.36 Å)"}, "lowest_mixture_of_other_formulas": [{"formula": "LaZn2", "space_group": "Imma", "share_of_atoms": 0.429, "formation_energy_eV_per_atom": -0.4, "structure_is_from": "the Materials Project"}, {"formula": "LaCu2", "space_group": "P6/mmm", "share_of_atoms": 0.286, "formation_energy_eV_per_atom": -0.195, "structure_is_from": "the Materials Project"}, {"formula": "LaCu2Zn3", "space_group": "P6/mmm", "share_of_atoms": 0.286, "formation_energy_eV_per_atom": -0.313, "structure_is_by_analogy": true}], "energy_above_that_mixture_meV_per_atom": 36}, "notes_on_the_results": {"notes": ["The relaxed crystal is itself among the listed phases, one from Alexandria.", "No lower state came from starting with parallel or opposed spins."]}, "run_times": {"relaxation_and_ground_state": ["The learned potential PET-MAD, first guess at the structure, which DFT may not use (7 atoms): 14 s on 4 vCPUs (AMD EPYC).", "r²SCAN single point, 9 runs (7 atoms): from 9 s (240 k-points, light settings) to 25 s (240 k-points, spin-polarised, light settings) on 4 vCPUs (AMD EPYC), summing to 2.4 min.", "r²SCAN single point, 5 runs: from 8 s (7 atoms, 672 k-points) to 32 s (14 atoms, 144 k-points, spin-polarised, light settings) on 16 vCPUs (AMD EPYC), summing to 90 s.", "r²SCAN relaxation (7 atoms, 288 k-points, 7 steps): 13 s on 16 vCPUs (AMD EPYC).", "r²SCAN single point with band energies (7 atoms, 360 k-points, bands at 418 k-points): 18 s on 16 vCPUs (AMD EPYC).", "Together these used 43 vCPU-minutes."]}}